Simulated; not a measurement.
{"formula": "Ba2PrRuO6", "space_group": "C2/m", "property": "band gap", "method": {"name": "HSE06, without phonons or spin–orbit coupling", "program": "our DFT code", "known_error": "In our one test on a magnet of a 4d or 5d metal HSE06's gap was about 2 eV wider than the measured one, and in 44 magnetic insulators of 3d metals it missed by 0.7 eV on average."}, "notes": ["Whether the gap is direct is judged in the zone of the magnetic cell, which is twice as large as the crystal's primitive cell and folds its bands.", "Real 4f levels can lie within the gap, and absorb light below it.", "The remaining notes are on the crystal's structure and ground state.", "Pr is calculated as trivalent, with its 4f electrons held in the core, so their moment and levels are left out. Its PAW file is pslibrary's, regenerated with an added f projector that was set by agreement with VASP.", "r²SCAN can choose the wrong magnetic order, or give one to a crystal that really has none."], "caution": "The crystal's structure or ground state is in some doubt; see the notes after the results.", "structure": {"cell": {"a": 10.431, "b": 6.018, "c": 6.075, "beta": 125.27}, "sites": [["Ba", "4i", 0.2482, 0, 0.7453], ["Pr", "2a", 0, 0, 0], ["Ru", "2d", 0, 0.5, 0.5], ["O", "4i", 0.2731, 0, 0.2229], ["O", "8j", 0.0266, 0.2706, 0.3007]], "relaxed_in": "r²SCAN", "starting_structure": "a calculated one from the Materials Project"}, "values": {"band_gap_eV": 2.37, "gap_type": "indirect", "least_direct_gap_eV": 2.49}, "ground_state": {"method": "r²SCAN", "program": "our DFT code", "energy_above_hull_meV_per_atom": 0, "band_gap_eV": 1.1, "magnetic_order_without_4f_moments": "antiferromagnetic"}, "notes_on_the_results": {"notes": ["The remaining notes are on the crystal's structure and ground state.", "The ground state leaves out spin–orbit coupling, which is strong on Ru, and can change or remove the moments, and with them the order and any gap."]}, "run_times": {"this_property": ["Our DFT code, HSE06 single point with band energies (20 atoms, 24 k-points, bands at 5 k-points, spin-polarised): 6.0 min on 16 vCPUs (AMD EPYC)."]}}